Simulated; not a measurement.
{"property": "migration barrier of a dopant or an impurity", "host": "HfO2", "host_structure": "monoclinic", "guest": "Mg", "defect": "interstitial Mg", "charge": 2, "unpaired_electrons": 0, "choice_of_charge": "Only this charge was tried. It needn't be the stable one at a given Fermi level.", "definition": "The highest point of the lowest path that was found on which the guest can travel without end in at least one direction, counted from the defect's lowest form (a form is a relaxed local minimum), at a fixed charge and spin. As for diffusion in equilibrium, the path needn't pass through that form, though a guest that starts there has to get out of it first. The guest may take a host atom's site while that atom stays beside it (within 3.3 Å for the lowest form, unless the path has a lower one, and about 4.7 Å on the way, or 0.3 Å more in the larger cell). It leaves out the energy to form the defect, and any trapping at others.", "method": "Plane-wave PAW DFT in our DFT code, on the host's r²SCAN lattice, with the supercell fixed and all atoms free. Forms were relaxed from many starts and joined by climbing-image elastic bands, in r²SCAN at 420 eV, in 96 sites with one mean-value k-point. The search then went on from its low forms and hops in 240 sites with the Γ point. In all it took 129 relaxations and 70 bands in r²SCAN. r²SCAN's barrier is from single points on the deciding structures, at 520 eV with one mean-value k-point. HSE06's adds to each of those the change from r²SCAN to HSE06 in the 96-site cell, where both relaxed the forms and the bands. HSE06 had no search of its own. The barrier has no spin polarisation. Single points at 420 eV, with the searches' k-points, then tested the lowest form and the highest saddle against r²SCAN's triplet and, if that lay under 2.5 eV above, against a start with opposite spins. Warnings about magnetism can come from those. A charged cell has a uniform background, and no correction, which would nearly cancel in a barrier. There is no zero-point, thermal, spin–orbit or added dispersion term.", "known_errors": "Against measured barriers of interstitials, r²SCAN missed 13 in covalent semiconductors, mostly silicon, by 0.11 eV on average (at worst 0.75 too low); 5 of H, Li and He in TiO₂, SnO₂ and In₂O₃ by 0.42 eV on average (at worst 1.15 too low); and 10 loosely measured ones, most in nitrides, by 0.43 eV on average (at worst 1.15 too low). HSE06 did about as well. None was of a halogen or in HfO₂, ZrO₂ or Al₂O₃, and a measured barrier can include trapping or be along a harder direction. The search can miss a lower form or path. A second one, with other random starts and twice the effort, moved 3 of 97 barriers by over 0.1 eV. VASP, on the same structures, came within 0.02 eV of 18 r²SCAN barriers of closed-shell defects in hosts with a gap, on average, and 0.11 at worst.", "migration_barrier_eV": {"r2SCAN": 2.73, "HSE06": 2.71}, "r2SCAN_barrier_is_for_travel": "within the (-1 0 2) plane", "directions": {"about": "These are r²SCAN's as relaxed, and those by extent count from form A. Directions and planes are in the conventional cell, and stand for their equivalents, which together may span more dimensions than one path does. All but the lowest had a lighter search, and so are upper bounds.", "r2SCAN_barriers_by_extent_of_travel_eV": {"within the (-1 0 2) plane": 2.73, "in all three dimensions": 2.77}}, "path": {"about": "Structures and energies here are r²SCAN's as relaxed, before the final single points, and energies count from form A. A letter stands for all of a form's copies by symmetry, and a hop may be taken either way. Up to five of the lowest forms are listed, with those on the path. Other atoms than those named may lie well off their sites.", "forms": {"A": {"r2SCAN_energy_eV": 0.0, "is": "Mg between the sites. Nearest to the guest are 5 O at 1.90 to 2.09 Å."}, "B": {"r2SCAN_energy_eV": 1.4, "is": "Mg 0.9 Å from a site of Hf, with a displaced Hf atom 2.6 Å from it. Nearest to the guest are 4 O at 1.87 to 2.08 Å."}, "C": {"r2SCAN_energy_eV": 2.1, "is": "Mg between the sites. Nearest to the guest are 5 O at 1.90 to 2.10 Å."}, "D": {"r2SCAN_energy_eV": 2.19, "is": "Mg between the sites, with a displaced Hf atom 2.8 Å from it. Nearest to the guest are 5 O at 1.87 to 2.05 Å."}, "E": {"r2SCAN_energy_eV": 2.52, "is": "Mg between the sites. Nearest to the guest are 5 O at 1.89 to 2.22 Å."}}, "hops": [{"hop": 1, "between": ["A", "B"], "largest_moves": "Mg by 2.9 Å and Hf by 1.8 Å", "r2SCAN_energies_along_it_eV": [0.0, 0.02, 0.6, 2.14, 2.11, 2.23, 2.43, 2.73, 2.4, 1.63, 1.4], "is_the_highest": true}, {"hop": 2, "between": ["B", "A"], "largest_moves": "Mg by 3.7 Å and Hf by 1.8 Å", "r2SCAN_energies_along_it_eV": [1.4, 1.58, 2.1, 2.19, 2.23, 2.23, 2.5, 1.85, 0.54, 0.26, 0.0]}], "a_sequence_of_hops_that_repeats": [1, 2], "at_the_highest_saddle": "Nearest to the guest are 3 O at 1.84 to 1.91 Å and 1 O at 2.23 Å."}, "r2SCAN_as_relaxed_by_sites_in_the_supercell_eV": {"96": 2.77, "240": 2.73, "96, for the larger cell's form and saddle": 2.79}, "structures": {"about": "The cells are the host's r²SCAN ones. The atoms are those within 4.5 Å of the guest, in Å from it, as r²SCAN relaxed them. The saddle needn't lie beside the lowest form.", "space_group": "P2_1/c (14)", "conventional_cell_ang": [[5.114, 0.0, 0.0], [0.0, 5.182, 0.0], [-0.871, 0.0, 5.223]], "supercell_ang": [[-3.373, 10.363, -10.446], [3.373, 10.363, 10.446], [14.471, 0.0, 5.223]], "lowest_form": ["Mg 0.00 0.00 0.00", "O -0.87 -1.52 0.72", "O -0.29 1.00 1.62", "O -0.35 -0.64 -1.86", "O 0.20 1.79 -0.90", "O 1.85 -0.95 -0.25", "Hf 1.59 0.48 -1.90", "Hf -2.22 -0.04 1.54", "O 2.54 1.48 -0.07", "O -2.61 1.40 0.02", "Hf 0.97 2.64 0.97", "Hf 0.91 -2.69 1.00", "Hf -1.61 -2.24 -1.22", "O 1.53 -1.15 2.35", "O -3.16 -1.08 -0.20", "O 0.14 -3.26 -0.92", "Hf 3.14 0.00 1.40", "Hf -1.54 2.98 -1.21", "O 2.01 1.54 2.57", "Hf 0.46 0.39 3.58", "O -1.31 -0.66 3.33", "O -2.19 1.51 -2.60", "O -0.79 3.62 0.69", "O 0.64 1.09 -3.59", "O 2.46 -1.12 -2.90", "Hf -1.12 -0.02 -3.81", "O -2.67 -1.15 -2.82", "Hf -3.78 0.40 -1.64", "O -3.10 1.52 2.63", "Hf 3.57 -2.18 -1.22", "O 3.04 1.60 -2.73", "O 2.47 -3.69 -0.01", "O -0.28 -4.13 1.68"], "highest_saddle": ["Mg 0.00 0.00 0.00", "O -1.42 0.01 1.17", "O 1.75 0.22 -0.73", "O -0.78 0.63 -1.63", "O 0.84 0.58 1.99", "O 1.00 -2.13 -0.88", "Hf 0.47 -0.74 -2.51", "Hf 2.37 -1.15 0.76", "Hf -0.93 1.91 1.76", "O 0.60 -2.09 1.71", "O -1.72 -2.50 0.05", "O -1.81 2.55 0.13", "Hf -0.47 -0.82 3.04", "Hf -3.06 -1.15 0.81", "O 1.17 3.13 -0.89", "O -1.26 -1.85 -2.66", "Hf -2.41 1.86 -1.81", "O -3.58 0.35 -0.61", "Hf 2.58 1.90 -1.79", "O 0.63 3.13 1.84", "Hf -0.03 -3.67 0.34", "O 2.00 0.46 -3.34", "O -2.23 -1.77 2.73", "O -1.61 0.95 3.54", "O 3.97 -0.02 1.09", "O 3.40 2.55 0.09", "O 3.38 -2.65 0.05", "O -0.31 -0.05 -4.30", "Hf 1.83 1.94 3.43", "O 2.94 -1.74 2.70", "O -1.29 3.39 -2.51", "O 1.54 -2.25 -3.53", "Hf -2.49 -3.24 -1.83"]}, "warnings_in_any_run_including_those_set_aside": {"cutoff_below_recommended": "The cutoff of 420 eV is below the recommended 500 eV.", "changed_orbitals": "An atom's p, d or f electrons moved to other orbitals or atoms between two SCF runs.", "neb_end_point": "The first end point is at least 1.419 eV higher than another geometry on the same side of the energy maximum, so the barrier from this end point is underestimated.", "lost_moment": "An atom or the cell lost its initial magnetic moment."}, "run_times": ["a first look at one charge, with several r²SCAN relaxations side by side, in our DFT code (97 atoms): 324 s on 16 vCPUs (AMD EPYC).", "a stretch of the search, which is many r²SCAN relaxations and elastic bands, in our DFT code, 4 runs (97 to 241 atoms): 1,590 to 6,552 s each on 16 vCPUs (AMD EPYC).", "r²SCAN single point, in our DFT code, 2 runs (97 atoms): 35 to 36 s each on 16 vCPUs (AMD EPYC).", "r²SCAN single point, at the higher cutoff and on the finer mesh, in our DFT code, 5 runs (241 atoms): 114 to 165 s each on 16 vCPUs (AMD EPYC).", "relaxations in r²SCAN and then in HSE06, in our DFT code (97 atoms): 138 s on 16 vCPUs (AMD EPYC).", "elastic bands in r²SCAN and then in HSE06, with their ends' relaxations, in our DFT code, 4 runs (97 atoms): 620 to 981 s each on 16 vCPUs (AMD EPYC).", "HSE06 single point, in our DFT code (97 atoms): 94 s on 16 vCPUs (AMD EPYC).", "r²SCAN single points that test a closed shell against spin-polarised states, in our DFT code, 3 runs (97 to 241 atoms): 95 to 269 s each on 16 vCPUs (AMD EPYC)."]}